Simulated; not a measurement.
{"material": "amorphous SiO₂/largely crystalline HfO₂ with an oxide layer of 75% Sr and 25% Ca", "family": "dipole layers between amorphous silica and largely crystalline hafnia", "design": {"dopant": "Sr", "codopant": "Ca", "share": 25}, "added_cations_1e14_per_cm2": {"Ca": 1.81, "Sr": 5.44}, "method": "Learned potentials made this structure. NEP89 quenched the two films, and PET-MAD relaxed them, and then, with every mass set to 25 u, melted the middle of the stack at 5000 K, held it at 3200 K for 4.5 ps, cooled it to 1400 K in 9 ps and then to 100 K, and relaxed it. r²SCAN at 500 eV (PAW, Γ point, dipole correction) then relaxed it for up to 12 steps, towards 0.12 eV/Å. Atoms tagged 0 stayed where the potentials put them, and those tagged 2 moved as one body. The undoped stacks' and crystalline oxides' values were calculated beforehand in the DFT code, with the same PAW files. A threshold shift is the vacuum step of a blank, which is the same stack with a layer of HfO₂, less this stack's.", "check_against_measurements": "This method missed its check: for six elements, differences between mean shifts were 0.32 V off, where 0.25 was allowed and predicting no change gives 0.44. That supports a large change's direction, and not its size. The other quantities are unchecked. No measured shift was compared for Ca. Measured with Sr alone, in other stacks: the most negative of five caps of unknown dose (Kirsch et al., Applied Physics Letters, 2008), whose shifts were 0.25 to 0.6 V in size (Sivasubramani et al., VLSI Symposium 2007).", "limits": "There is no silicon channel, gate metal or fixed charge, and the layer was put at the interface by hand. The potentials have no explicit long-range electrostatics. PET-MAD's energies favour large dipoles more than r²SCAN's do, so it probably exaggerates differences between layers. The slab's free faces can set its gap. The melt's height is fixed by an assumed volume for each oxide, which the added thickness mostly repeats.", "note": "This is one small glass. Its step scatters from glass to glass by 0.6 to 1.2 V, depending on the layer, so only the mean of many is a prediction. A state's shares are as the DFT code divides it among the atoms, and another division would give other shares.", "zero_of_the_shifts": "The blank only adds HfO₂ to HfO₂, which should shift nothing, yet its vacuum step lies 0.26 ± 0.05 V from that of the stack with no layer, for an unknown cause. So the zero of these shifts is unsure by about that much, and those from the blank were mostly more negative than the measured ones.", "threshold_shift_of_all_cells_V": {"mean": -1.085, "standard_error": 0.088, "cells": 127, "mean_from_the_stack_with_no_layer": -0.816}, "r2SCAN": {"vacuum_step_hafnia_less_silica_eV": 0.042, "slab_gap_eV": 3.492, "highest_filled_state_shares": {"O": 0.93, "Si": 0.0, "Hf": 0.04, "Sr": 0.02, "Ca": 0.01}, "lowest_empty_state_shares": {"O": 0.68, "Si": 0.21, "Hf": 0.0, "Sr": 0.11, "Ca": 0.0}, "threshold_shift_V": -1.535, "largest_force_left_eV_per_angstrom": 0.207, "dopants": {"Ca": {"effective_coordination_number": 5.35, "oxygen_bond_angstrom": 2.366, "share_of_its_oxygens_on_Si": 0.25, "share_of_its_oxygens_on_Hf": 0.83}, "Sr": {"effective_coordination_number": 4.41, "oxygen_bond_angstrom": 2.464, "share_of_its_oxygens_on_Si": 0.56, "share_of_its_oxygens_on_Hf": 0.5}}, "Si_O_Si_bridges": 43, "oxygens_on_one_Si": 10, "O_O_bonds": 0}, "HSE06_on_that_structure": {"vacuum_step_hafnia_less_silica_eV": -0.071, "slab_gap_eV": 4.453}, "structure_from_the_learned_potentials": {"cell_angstrom": [10.5, 10.5, 29.0], "elements": "O Si Si O O Si Si O O Si O O Si O O O O O Si O O O O O O O O O Si O O Si O O O Si Si O O O Si O O O Si O O Si O O Si Si Si O Si O O O O Si O O Si Si Si O Si Si O O O O Hf Hf O Hf Hf O O O Hf Hf O O O O O O O O O O Hf O O O Hf Hf Hf O O O O O O Hf O Hf O O O O O O O O O Hf Hf Hf O O O Hf O O O Hf O O Hf Hf Hf O O Hf O O Hf O O Hf O Hf O O O Sr Sr Sr Ca O Ca O O O Sr O Sr Sr", "tags": "1000101111101001001100001010101011101111000010000101110001101010001001101211121122121222121222211212211122211212112222212111111212112122221111221111111111111111", "positions_angstrom": [[0.959, 0.542, 12.207], [2.773, 7.508, 6.089], [5.548, 6.995, 6.893], [3.584, 1.217, 7.834], [1.971, 1.359, 9.867], [3.217, 6.475, 8.599], [10.402, 4.639, 10.552], [5.356, 1.158, 13.117], [4.367, 0.618, 10.52], [8.104, 8.392, 13.226], [8.497, 2.451, 9.151], [2.497, 7.604, 7.688], [1.552, 1.868, 11.362], [8.548, 8.969, 5.931], [0.393, 4.509, 6.667], [3.348, 10.109, 12.776], [6.854, 7.806, 7.405], [10.115, 5.268, 9.03], [3.528, 1.539, 9.42], [7.714, 9.358, 14.459], [9.142, 8.653, 8.501], [6.147, 5.694, 6.131], [2.276, 0.732, 5.701], [8.913, 0.657, 7.468], [0.722, 3.272, 11.023], [10.33, 0.14, 5.323], [1.367, 9.338, 14.41], [8.212, 4.478, 7.374], [1.739, 9.734, 12.927], [4.796, 1.503, 5.551], [8.888, 4.25, 11.094], [2.027, 4.667, 6.621], [2.944, 6.858, 10.171], [10.056, 10.477, 10.011], [4.002, 3.051, 9.692], [0.05, 9.358, 8.921], [5.377, 3.91, 9.651], [9.413, 7.561, 13.664], [8.44, 9.431, 11.922], [2.958, 2.143, 12.169], [6.69, 4.342, 6.832], [7.545, 0.778, 5.207], [4.416, 7.71, 5.936], [2.776, 3.269, 6.211], [8.679, 0.098, 10.884], [5.593, 3.934, 7.974], [2.401, 5.958, 5.653], [9.656, 5.201, 7.483], [9.346, 6.672, 6.872], [8.528, 1.604, 11.61], [8.824, 0.057, 5.936], [9.883, 2.591, 15.988], [1.482, 7.299, 10.831], [0.795, 8.184, 9.71], [1.202, 10.078, 6.029], [2.55, 5.073, 8.109], [4.798, 6.534, 8.253], [0.676, 5.92, 11.262], [5.323, 5.289, 10.39], [6.364, 1.635, 5.964], [6.49, 3.032, 10.532], [6.475, 1.238, 7.547], [8.08, 2.897, 10.659], [3.366, 1.736, 6.318], [7.773, 1.135, 8.53], [0.888, 9.844, 7.619], [4.13, 0.956, 12.149], [8.456, 7.984, 7.197], [6.737, 3.186, 5.719], [1.69, 8.225, 12.132], [7.472, 0.111, 9.753], [1.851, 8.677, 5.435], [4.329, 3.547, 19.639], [4.567, 2.313, 23.367], [8.013, 7.319, 17.955], [8.247, 3.539, 19.703], [1.106, 8.711, 19.558], [2.816, 1.165, 23.791], [10.472, 2.74, 17.575], [7.734, 1.994, 18.511], [2.813, 10.23, 22.264], [6.319, 10.229, 22.262], [2.647, 5.836, 15.962], [4.566, 3.566, 21.785], [8.207, 4.763, 18.147], [6.318, 8.856, 23.732], [9.816, 8.855, 23.743], [8.077, 8.818, 21.78], [3.037, 1.373, 16.485], [2.814, 6.417, 23.792], [4.573, 9.831, 17.959], [4.566, 0.841, 21.976], [9.814, 4.975, 22.268], [8.066, 6.094, 21.972], [6.317, 1.164, 23.79], [2.896, 10.002, 20.106], [8.102, 8.572, 19.639], [4.566, 7.564, 23.364], [2.828, 6.266, 17.842], [1.058, 8.818, 21.78], [8.068, 3.568, 21.783], [9.779, 10.028, 20.113], [6.351, 7.428, 19.904], [4.972, 1.828, 18.805], [1.065, 0.845, 21.975], [2.813, 4.977, 22.27], [4.565, 6.091, 21.977], [0.973, 3.622, 19.646], [6.268, 4.463, 19.917], [6.318, 3.606, 23.738], [9.906, 2.25, 19.96], [8.068, 0.844, 21.972], [2.514, 2.382, 19.263], [9.884, 7.522, 19.694], [1.065, 3.566, 21.788], [2.812, 8.857, 23.732], [6.316, 6.416, 23.791], [8.068, 2.311, 23.365], [6.316, 4.978, 22.267], [6.411, 6.082, 18.175], [4.567, 8.816, 21.78], [0.503, 3.181, 15.01], [2.8, 7.51, 19.683], [6.359, 0.466, 18.153], [1.05, 10.381, 18.221], [1.162, 4.976, 18.154], [9.825, 4.836, 20.135], [8.068, 7.564, 23.363], [4.684, 7.204, 17.969], [9.812, 3.604, 23.742], [9.719, 0.892, 18.434], [3.018, 0.71, 18.309], [1.063, 7.565, 23.364], [2.74, 4.71, 20.233], [9.813, 6.412, 23.792], [9.816, 10.226, 22.265], [9.816, 1.16, 23.793], [1.064, 6.092, 21.976], [4.587, 8.501, 19.625], [6.349, 9.982, 20.056], [6.194, 1.044, 16.257], [9.89, 6.176, 18.069], [2.816, 3.606, 23.743], [1.065, 2.311, 23.37], [8.42, 3.222, 15.527], [6.936, 7.381, 12.766], [8.212, 9.942, 18.056], [9.724, 9.023, 15.91], [4.345, 10.338, 15.245], [7.588, 1.172, 14.225], [2.225, 3.519, 16.32], [1.084, 7.605, 17.791], [6.566, 3.276, 16.802], [9.86, 6.358, 16.133], [6.347, 5.444, 16.332], [9.561, 0.967, 16.164], [8.05, 5.652, 14.743], [4.2, 4.567, 17.978], [1.069, 6.667, 14.424], [5.709, 7.448, 10.83]]}, "structure_after_r2SCAN": {"cell_angstrom": [10.5, 10.5, 29.0], "elements": "O Si Si O O Si Si O O Si O O Si O O O O O Si O O O O O O O O O Si O O Si O O O Si Si O O O Si O O O Si O O Si O O Si Si Si O Si O O O O Si O O Si Si Si O Si Si O O O O Hf Hf O Hf Hf O O O Hf Hf O O O O O O O O O O Hf O O O Hf Hf Hf O O O O O O Hf O Hf O O O O O O O O O Hf Hf Hf O O O Hf O O O Hf O O Hf Hf Hf O O Hf O O Hf O O Hf O Hf O O O Sr Sr Sr Ca O Ca O O O Sr O Sr Sr", "tags": "1000101111101001001100001010101011101111000010000101110001101010001001101211121122121222121222211212211122211212112222212111111212112122221111221111111111111111", "positions_angstrom": [[0.92, 0.547, 12.088], [2.773, 7.508, 6.089], [5.548, 6.995, 6.893], [3.584, 1.217, 7.834], [1.969, 1.415, 9.794], [3.217, 6.475, 8.599], [10.374, 4.639, 10.546], [5.262, 1.184, 13.087], [4.41, 0.696, 10.434], [8.151, 8.515, 13.126], [8.478, 2.46, 9.145], [2.497, 7.604, 7.688], [1.524, 1.873, 11.291], [8.548, 8.969, 5.931], [0.393, 4.509, 6.667], [3.338, 10.06, 12.52], [6.854, 7.806, 7.405], [10.115, 5.268, 9.03], [3.532, 1.616, 9.392], [8.164, 9.605, 14.309], [9.142, 8.653, 8.501], [6.147, 5.694, 6.131], [2.276, 0.732, 5.701], [8.913, 0.657, 7.468], [0.692, 3.274, 10.997], [10.33, 0.14, 5.323], [1.496, 9.688, 14.37], [8.212, 4.478, 7.374], [1.738, 9.769, 12.816], [4.796, 1.503, 5.551], [8.865, 4.251, 11.079], [2.027, 4.667, 6.621], [2.903, 6.851, 10.172], [10.051, 10.53, 9.94], [3.978, 3.134, 9.676], [0.05, 9.358, 8.921], [5.375, 3.963, 9.658], [9.266, 7.38, 13.3], [8.46, 9.345, 11.716], [2.922, 2.131, 12.111], [6.69, 4.342, 6.832], [7.545, 0.778, 5.207], [4.416, 7.71, 5.936], [2.776, 3.269, 6.211], [8.68, 0.116, 10.832], [5.593, 3.934, 7.974], [2.401, 5.958, 5.653], [9.656, 5.201, 7.483], [9.346, 6.672, 6.872], [8.504, 1.597, 11.588], [8.824, 0.057, 5.936], [9.481, 3.106, 15.942], [1.44, 7.297, 10.851], [0.794, 8.191, 9.71], [1.202, 10.078, 6.029], [2.55, 5.073, 8.109], [4.798, 6.534, 8.253], [0.651, 5.909, 11.255], [5.347, 5.348, 10.39], [6.364, 1.635, 5.964], [6.469, 3.059, 10.529], [6.475, 1.238, 7.547], [8.058, 2.898, 10.656], [3.366, 1.736, 6.318], [7.773, 1.135, 8.53], [0.888, 9.844, 7.619], [4.11, 0.958, 12.054], [8.456, 7.984, 7.197], [6.737, 3.186, 5.719], [1.589, 8.231, 12.152], [7.45, 0.123, 9.729], [1.851, 8.677, 5.435], [3.754, 4.061, 19.581], [3.986, 2.883, 23.295], [7.414, 7.777, 17.948], [7.676, 4.058, 19.631], [0.543, 9.263, 19.527], [2.235, 1.734, 23.719], [9.938, 3.271, 17.544], [7.166, 2.508, 18.43], [2.232, 10.8, 22.192], [5.738, 10.799, 22.19], [2.121, 6.303, 15.984], [3.985, 4.136, 21.713], [7.665, 5.227, 18.029], [5.738, 9.426, 23.66], [9.236, 9.425, 23.671], [7.496, 9.388, 21.708], [2.506, 1.806, 16.416], [2.233, 6.987, 23.72], [4.019, 10.327, 17.891], [3.986, 1.411, 21.904], [9.233, 5.545, 22.196], [7.485, 6.664, 21.9], [5.736, 1.734, 23.718], [2.315, 10.58, 20.043], [7.522, 9.087, 19.575], [3.985, 8.133, 23.292], [2.244, 6.797, 17.844], [0.477, 9.387, 21.708], [7.488, 4.138, 21.711], [9.223, 10.582, 20.04], [5.77, 7.944, 19.872], [4.388, 2.322, 18.762], [0.484, 1.414, 21.903], [2.232, 5.547, 22.198], [3.984, 6.661, 21.905], [0.385, 4.161, 19.598], [5.696, 4.997, 19.815], [5.737, 4.175, 23.666], [9.322, 2.782, 19.888], [7.487, 1.414, 21.9], [1.932, 2.983, 19.018], [9.322, 8.078, 19.628], [0.484, 4.136, 21.716], [2.231, 9.426, 23.66], [5.735, 6.986, 23.719], [7.487, 2.881, 23.294], [5.735, 5.548, 22.195], [5.798, 6.548, 18.139], [3.986, 9.386, 21.708], [0.141, 3.801, 15.055], [2.238, 8.071, 19.68], [5.801, 0.973, 18.108], [0.497, 10.882, 18.131], [0.574, 5.519, 18.127], [9.23, 5.381, 20.05], [7.487, 8.133, 23.291], [4.11, 7.706, 17.941], [9.231, 4.173, 23.67], [9.155, 1.396, 18.372], [2.484, 1.214, 18.264], [0.482, 8.134, 23.293], [2.17, 5.246, 20.156], [9.232, 6.982, 23.72], [9.235, 10.795, 22.194], [9.235, 1.73, 23.721], [0.483, 6.662, 21.904], [4.039, 9.021, 19.585], [5.767, 10.509, 19.99], [5.707, 1.462, 16.18], [9.288, 6.699, 18.036], [2.235, 4.176, 23.671], [0.484, 2.88, 23.298], [8.024, 3.665, 15.396], [6.709, 7.772, 12.937], [7.639, 10.465, 18.014], [10.06, 9.487, 15.858], [3.786, 10.732, 15.237], [7.344, 1.321, 14.355], [1.846, 3.976, 16.549], [0.562, 8.151, 17.77], [6.158, 3.724, 16.657], [9.378, 6.876, 16.102], [5.735, 5.872, 16.311], [9.23, 1.461, 16.084], [7.508, 6.172, 14.824], [3.62, 5.076, 17.938], [0.474, 6.145, 14.344], [5.485, 7.549, 11.031]]}, "run_times": ["melt and quench of 2 cells with the learned potential PET-MAD, 64 runs (160 atoms): 2,532 to 5,174 s each on 4 vCPUs (AMD EPYC, Intel Xeon).", "r²SCAN relaxation, 127 runs (160 atoms): 103 to 1,049 s each on 16 vCPUs (AMD EPYC, Intel Xeon).", "HSE06 single point, 4 runs (160 atoms): 415 to 643 s each on 16 vCPUs (AMD EPYC)."]}